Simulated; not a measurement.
{"formula": "Na2TiS3", "space_group": "C2/m", "property": "Bader charges", "method": {"name": "r²SCAN, with Bader's analysis of the density", "program": "our DFT code", "known_error": "In our tests on over 100 crystals, our DFT code's and VASP's mean charges of an element differed by 0.01 e in the median, and by about 0.3 e at most, in perchlorates, where our DFT code's match a calculation with all the electrons."}, "notes": ["A Bader charge is not an oxidation state: in a salt it's usually smaller, and in an alloy it also counts how the atoms share the space.", "Our own script averages the atoms' charges, and gives any maximum of the density on a bond between two like atoms of a non-metal or metalloid to those atoms.", "The remaining notes are on the crystal's structure and ground state.", "The gap in r²SCAN is typically 20 to 30% too narrow, by our tests."], "caution": "The crystal's structure or ground state is in some doubt; see the notes after the results.", "values": {"mean_charges_e": {"Na": 0.86, "Ti": 1.92, "S": -1.21}, "mean_basin_volumes_Å3": {"Na": 8.9, "Ti": 9.1, "S": 30.0}}, "structure": {"cell": {"a": 6.432, "b": 11.173, "c": 6.864, "beta": 108.69}, "sites": [["Na", "2a", 0, 0, 0], ["Na", "2d", 0, 0.5, 0.5], ["Na", "4g", 0, 0.3452, 0], ["Ti", "4h", 0, 0.1695, 0.5], ["S", "4i", 0.2012, 0, 0.7113], ["S", "8j", 0.2421, 0.1858, 0.2865]], "relaxed_in": "r²SCAN", "starting_structure": "a calculated one from the Alexandria database"}, "ground_state": {"method": "r²SCAN", "program": "our DFT code", "energy_above_hull_meV_per_atom": 0, "magnetic_order": "none"}, "notes_on_the_results": {"notes": ["The remaining notes are on the crystal's structure and ground state.", "Learned potentials relaxed some other structures of this formula and put them higher, and DFT didn't calculate them, so one may still be lower."]}, "run_times": {"this_property": ["Our DFT code, r²SCAN single point with Bader charges (12 atoms, 180 k-points): 30 s on 4 vCPUs (Intel Xeon)."]}}